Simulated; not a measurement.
{"formula": "Sc3Mn7B2", "space_group": "R-3m", "property": "plasma frequency and Fermi velocity", "method": {"name": "r²SCAN", "program": "The DFT code and BoltzTraP2 26.3.1", "known_error": "In our tests on 28 metals, its plasma frequencies missed the measured ones by 13% in the median and were mostly too high, most of all in the magnets Fe and FeSn, at 1.7 and 2.6 times the measured."}, "notes": ["BoltzTraP2 interpolated the bands from 1429 irreducible k-points. The sums over the Fermi surface are at 300 K, without spin–orbit coupling, averaged over magnetic domains. The plasma frequency is Drude's, unscreened. All electrons are taken to have one mean free path λ, which isn't calculated. Correlations that make electrons heavier are left out.", "These are the figures of the magnetic order that is given, and can change much with that order.", "The remaining notes are on the crystal's structure and ground state.", "r²SCAN can give a metal moments that are too large, or that the real one lacks, and can choose the wrong order.", "r²SCAN's large moments on Mn made several metals' volumes over 5% too large in our tests."], "caution": "The crystal's structure or ground state is in some doubt; see the notes after the results.", "structure": {"cell": {"a": 5.172, "c": 21.52}, "sites": [["Sc", "3a", 0, 0, 0], ["Sc", "6c", 0, 0, 0.141], ["Mn", "3b", 0, 0, 0.5], ["Mn", "18h", 0.1641, 0.8359, 0.2634], ["B", "6c", 0, 0, 0.3356]], "relaxed_in": "r²SCAN", "starting_structure": "a calculated one from the Alexandria database"}, "values": {"plasma_frequency_eV": 1.12, "rms_fermi_velocity_1e5_m_per_s": 1.11, "resistivity_times_mean_free_path_1e-16_ohm_m2": 48.0, "lowest_plasma_frequency_eV": 1.01, "highest_plasma_frequency_eV": 1.17, "resistivity_times_mean_free_path_along_best_axis_1e-16_ohm_m2": 46.4, "resistivity_times_mean_free_path_along_worst_axis_1e-16_ohm_m2": 51.7}, "ground_state": {"method": "r²SCAN", "program": "dft", "energy_above_hull_meV_per_atom": 72, "magnetic_order": "antiferromagnetic"}, "notes_on_the_results": {"notes": ["The plasma frequency is 1.17 eV in the ab plane and 1.01 along c, with a root mean square of 1.12. On their own k-mesh, these sums have 0.54 states per eV and atom at the Fermi level.", "The resistivity times λ is 46.4 × 10⁻¹⁶ Ω m² in the ab plane and 51.7 along c, with a harmonic mean of 48.0.", "The remaining notes are on the crystal's structure and ground state.", "In its magnetic order, a distortion strains the crystal by up to 0.9% and shifts atoms by up to 0.08 Å, which is averaged out in the structure that is given."]}, "run_times": {"this_property": ["r²SCAN single point with band energies, 12 runs (24 atoms, 288 k-points, spin-polarised): from 78 s (bands at 69 k-points) to 4.1 min (bands at 320 k-points) on 16 vCPUs (AMD EPYC), summing to 29 min.", "BoltzTraP2, band interpolation and Boltzmann transport, 4 runs (24 atoms, 22 bands): from 5 s (69 irreducible k-points) to 18 s (1,429 irreducible k-points) on 4 vCPUs (AMD EPYC), summing to 34 s.", "Together these used 7.9 vCPU-hours."]}}